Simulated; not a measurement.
{"material": "amorphous Si₈₂Al₁₀Ba₈ oxynitride with 69% N", "family": "silicate glasses and oxynitrides", "design": {"base": "Si", "second": "Ba", "second_percent": 8, "third": "Al", "third_percent": 10, "fourth": null, "fourth_percent": 0, "nitrogen": 69}, "nominal_atomic_percent": {"Al": 4.18, "Ba": 3.35, "N": 40.13, "O": 18.03, "Si": 34.3}, "method": "One cell of this glass, which learned potentials quenched from the melt and DFT then relaxed. One cell's values scatter about the glass's. Springs kept the hot anions from pairing. So fast a quench leaves more disorder than a real glass has, and the composition may really crystallise or unmix. VASP then calculated the cells in r²SCAN+rVV10 at one k-point, without spin. A cell counts as relaxed if no force is over 0.15 eV/Å. A learned potential proposes how the ions follow a strain or a field, and directions in which it slides are pinned. That can leave one cell's modulus a fifth too high. The moduli are Voigt's averages, an upper bound. Neighbours are counted within 1.32 times the cation's usual distance to its three nearest anions, and their means are over the cations. The mean bond length averages each kind of bond's median. The formation energy is from the elements' crystals and molecules, whose runs had their own cutoff and k-meshes, with no correction. The electrons' responses are plain r²SCAN's. The spectrum is of independent electrons on a finer mesh, with the empty bands raised by HSE06's shift. Tauc's line is fitted where α is 30,000 to 200,000 per cm, and no gap is given where it ends well below the cells' lowest transitions. The index is at 633 nm, from ε∞ in a finite field, with that spectrum's dispersion.", "check_against_measurements": {"summary": "Against measurements on dense films and bulk glasses of oxides and oxynitrides, this method's mean error, and its root-mean-square error in a change, were: density 1% low and 5% (45 cases); Young's modulus 18% low and 21% (29 cases); index 1% high and 3% (34 cases); dielectric constant κ 3% low and 37% (76 cases); Tauc gap 13% low and 23% (31 cases, and 1 with no value). Over amorphous materials of all sorts, they were 1% high and 2% for 50 bond lengths, and 1% high and 13% for 53 coordination numbers. No formation energy or thermal conductivity was compared.", "properties": {"density": {"bar": "met", "least_change_taken_as_resolved": "12%"}, "Young's modulus": {"bar": "missed, with an error in a change of 21% (23% among films), against a bar of 11% and 64% for predicting no change", "least_change_taken_as_resolved": "26%"}, "refractive index": {"bar": "missed, with an error in a change of 4.1% among films, against a bar of 3.5% and 19% for predicting no change", "least_change_taken_as_resolved": "7%"}, "dielectric constant κ": {"bar": "missed, with an error in a change of 37% (45% among films), against a bar of 15% and 90% for predicting no change", "least_change_taken_as_resolved": "45%"}, "Tauc gap": {"bar": "missed, with an error in a change of 23%, against a bar of 9% and 39% for predicting no change", "least_change_taken_as_resolved": "26%"}, "mean bond length": {"bar": "missed, with an error in a change of 2.7% among films, against a bar of 2% and 22% for predicting no change", "least_change_taken_as_resolved": "4%"}, "mean coordination number": {"bar": "missed, with an error in a change of 13% (15% among films), against a bar of 10% and 69% for predicting no change", "least_change_taken_as_resolved": "17%"}}}, "atoms_in_the_cell": {"Al": 4, "Ba": 3, "N": 40, "O": 19, "Si": 35}, "density_g_per_cm3": 3.162, "youngs_modulus_gpa": 156.587, "mean_coordination": 4.333, "mean_bond_length_angstrom": 1.915, "formation_energy_ev_per_atom": -1.668, "static_dielectric_constant": 8.652, "refractive_index": 1.88, "tauc_gap_ev": 4.937, "bulk_modulus_gpa": 119.121, "shear_modulus_gpa": 61.123, "electronic_dielectric_constant": 3.448, "hse06_gap_between_levels_at_gamma_ev": 4.399, "failures": [], "structure_from_the_learned_potential": {"cubic_cell_side_angstrom": 10.769, "positions_angstrom": {"Al": [[0.203, 0.049, 2.945], [5.795, 1.679, 7.246], [6.243, 7.968, 2.834], [10.231, 6.955, 7.074]], "Ba": [[6.528, 8.471, 7.358], [7.227, 4.779, 1.831], [4.134, 1.747, 0.851]], "N": [[7.52, 1.795, 6.633], [1.976, 10.283, 2.719], [0.113, 6.381, 2.411], [0.84, 6.173, 6.146], [10.707, 3.974, 9.475], [2.959, 5.949, 2.783], [4.551, 8.576, 3.259], [0.336, 10.182, 4.733], [7.332, 2.18, 0.62], [9.029, 0.815, 2.51], [9.183, 8.569, 3.096], [9.268, 8.136, 5.974], [9.631, 0.707, 10.119], [3.032, 0.431, 5.293], [5.078, 8.878, 9.963], [1.41, 3.99, 1.471], [3.165, 4.987, 5.382], [9.704, 10.757, 7.129], [1.569, 3.699, 7.058], [3.108, 3.026, 3.471], [6.946, 6.943, 9.575], [6.719, 9.738, 2.77], [3.102, 9.95, 8.049], [0.912, 1.723, 8.284], [2.564, 7.986, 1.371], [9.431, 3.783, 7.29], [2.739, 3.618, 9.677], [0.904, 8.54, 6.971], [0.813, 4.281, 4.171], [0.491, 1.828, 2.935], [3.821, 1.845, 7.636], [2.748, 10.461, 0.034], [4.204, 6.27, 10.353], [2.283, 8.235, 4.508], [4.801, 0.92, 3.255], [1.504, 5.95, 0.028], [7.52, 4.088, 4.984], [9.468, 2.114, 5.085], [9.399, 6.307, 8.592], [0.086, 9.198, 0.991]], "O": [[8.259, 10.428, 4.85], [6.21, 1.958, 8.917], [7.104, 7.343, 4.238], [7.899, 4.112, 9.569], [5.579, 5.525, 6.05], [2.339, 8.126, 9.455], [6.078, 7.115, 1.343], [5.452, 3.913, 10.377], [9.428, 3.834, 2.854], [5.224, 4.689, 3.627], [8.288, 10.051, 0.725], [0.501, 9.957, 9.121], [3.395, 7.143, 6.817], [5.311, 0.005, 6.774], [9.095, 8.747, 9.435], [4.281, 4.885, 8.038], [9.276, 6.025, 4.379], [9.07, 7.082, 0.628], [5.029, 2.734, 5.371]], "Si": [[10.502, 0.57, 8.62], [8.455, 0.953, 0.707], [6.815, 2.945, 9.98], [10.037, 7.8, 1.783], [0.163, 3.231, 7.89], [8.263, 10.13, 3.204], [4.178, 4.694, 9.644], [1.906, 9.577, 1.194], [5.93, 4.214, 5.069], [5.198, 10.132, 3.236], [3.11, 7.705, 3.029], [1.506, 4.691, 5.703], [3.949, 1.763, 4.402], [9.667, 9.787, 10.562], [1.302, 4.261, 10.473], [1.465, 3.136, 2.972], [9.237, 4.634, 8.806], [1.551, 5.71, 1.744], [3.587, 4.695, 3.761], [8.706, 7.553, 4.465], [1.656, 9.15, 8.344], [8.551, 7.231, 9.792], [9.7, 2.254, 3.424], [2.47, 2.645, 8.143], [10.282, 5.16, 3.494], [2.735, 7.058, 10.67], [3.667, 9.617, 9.699], [8.393, 3.151, 6.003], [4.081, 5.653, 6.637], [8.698, 0.813, 5.948], [3.691, 0.312, 6.915], [10.378, 9.493, 6.097], [2.018, 9.996, 4.402], [5.645, 7.377, 10.514], [1.943, 7.455, 5.986]]}}, "structure_relaxed_by_dft": {"cubic_cell_side_angstrom": 10.752, "positions_angstrom": {"Al": [[0.2, 0.027, 2.889], [5.805, 1.627, 7.293], [6.227, 7.969, 2.844], [10.219, 6.947, 7.075]], "Ba": [[6.468, 8.369, 7.262], [7.23, 4.783, 1.838], [4.055, 1.799, 0.875]], "N": [[7.496, 1.809, 6.623], [1.999, 10.291, 2.71], [0.115, 6.377, 2.411], [0.844, 6.165, 6.156], [10.695, 3.968, 9.451], [2.959, 5.943, 2.763], [4.535, 8.588, 3.266], [0.323, 10.151, 4.699], [7.323, 2.184, 0.671], [9.024, 0.792, 2.505], [9.142, 8.539, 3.102], [9.25, 8.116, 5.977], [9.606, 0.715, 10.113], [3.031, 0.444, 5.277], [5.072, 8.85, 9.93], [1.405, 3.979, 1.465], [3.16, 5.003, 5.359], [9.694, 10.747, 7.115], [1.59, 3.676, 7.033], [3.099, 3.028, 3.463], [6.934, 6.903, 9.566], [6.707, 9.739, 2.768], [3.094, 9.931, 8.027], [0.915, 1.721, 8.283], [2.562, 7.977, 1.363], [9.429, 3.781, 7.265], [2.741, 3.614, 9.658], [0.901, 8.539, 6.951], [0.806, 4.279, 4.169], [0.495, 1.815, 2.916], [3.84, 1.823, 7.638], [2.774, 10.454, 0.034], [4.195, 6.256, 10.33], [2.283, 8.222, 4.501], [4.822, 0.958, 3.248], [1.502, 5.936, 0.02], [7.521, 4.104, 4.955], [9.435, 2.105, 5.065], [9.381, 6.292, 8.581], [0.077, 9.227, 1.033]], "O": [[8.232, 10.404, 4.859], [6.213, 1.868, 8.968], [7.063, 7.355, 4.273], [7.887, 4.068, 9.543], [5.582, 5.541, 6.036], [2.301, 8.105, 9.435], [6.056, 7.11, 1.355], [5.445, 3.89, 10.355], [9.415, 3.818, 2.844], [5.226, 4.688, 3.614], [8.254, 10.026, 0.71], [0.499, 9.947, 9.127], [3.399, 7.137, 6.818], [5.314, 10.725, 6.753], [9.094, 8.726, 9.419], [4.283, 4.86, 8.014], [9.237, 6.015, 4.351], [9.058, 7.074, 0.631], [5.016, 2.757, 5.362]], "Si": [[10.479, 0.574, 8.612], [8.437, 0.945, 0.723], [6.809, 2.909, 9.992], [10.016, 7.792, 1.793], [0.177, 3.228, 7.866], [8.25, 10.108, 3.209], [4.174, 4.688, 9.626], [1.924, 9.576, 1.192], [5.927, 4.212, 5.062], [5.186, 10.141, 3.213], [3.107, 7.699, 3.021], [1.508, 4.688, 5.697], [3.951, 1.777, 4.398], [9.649, 9.772, 10.547], [1.302, 4.249, 10.457], [1.452, 3.133, 2.969], [9.222, 4.617, 8.788], [1.549, 5.705, 1.735], [3.587, 4.692, 3.742], [8.673, 7.54, 4.475], [1.645, 9.139, 8.331], [8.534, 7.217, 9.776], [9.689, 2.232, 3.41], [2.484, 2.629, 8.13], [10.26, 5.15, 3.485], [2.727, 7.052, 10.643], [3.685, 9.629, 9.663], [8.379, 3.157, 5.981], [4.078, 5.644, 6.621], [8.671, 0.815, 5.948], [3.694, 0.3, 6.891], [10.353, 9.482, 6.076], [2.01, 9.993, 4.389], [5.637, 7.359, 10.501], [1.944, 7.447, 5.98]]}}, "run_times": ["melt and quench on the learned potential PET-MAD-S 1.6 (with VASP's single points, to correct its pressure), 6 runs (98 to 103 atoms): 3,050 to 6,677 s each on 4 vCPUs (AMD EPYC, Intel Xeon).", "r²SCAN+rVV10 relaxation in VASP, 6 runs (98 to 103 atoms): 226 to 861 s each on 16 vCPUs (AMD EPYC, Intel Xeon).", "r²SCAN response to a field in VASP, 4 runs (98 to 101 atoms): 747 to 1,292 s each on 16 vCPUs (AMD EPYC, Intel Xeon).", "r²SCAN+rVV10 force constants in VASP, 4 runs (98 to 101 atoms): 564 to 729 s each on 16 vCPUs (AMD EPYC).", "r²SCAN+rVV10 elastic constants in VASP, 6 runs (98 to 103 atoms): 491 to 1,199 s each on 16 vCPUs (AMD EPYC, Intel Xeon).", "HSE06 levels in VASP, 4 runs (98 to 101 atoms): 118 to 219 s each on 16 vCPUs (AMD EPYC).", "r²SCAN optical spectrum in VASP, 4 runs (98 to 101 atoms): 567 to 620 s each on 16 vCPUs (AMD EPYC)."]}